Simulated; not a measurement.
{"material": "amorphous SiO₂/largely crystalline HfO₂ with an oxide layer of 75% Al and 25% Ge", "family": "dipole layers between amorphous silica and largely crystalline hafnia", "design": {"dopant": "Ge", "codopant": "Al", "share": 75}, "added_cations_1e14_per_cm2": {"Al": 5.44, "Ge": 1.81}, "method": "Learned potentials made this structure. NEP89 quenched the two films, and PET-MAD relaxed them, and then, with every mass set to 25 u, melted the middle of the stack at 5000 K, held it at 3200 K for 4.5 ps, cooled it to 1400 K in 9 ps and then to 100 K, and relaxed it. r²SCAN in our DFT code at 500 eV (PAW, Γ point, dipole correction) then relaxed it for up to 12 steps, towards 0.12 eV/Å. Atoms tagged 0 stayed where the potentials put them, and those tagged 2 moved as one body. The undoped stacks' and crystalline oxides' values were calculated beforehand in our DFT code, with the same PAW files. A threshold shift is the vacuum step of a blank, which is the same stack with a layer of HfO₂, less this stack's.", "check_against_measurements": {"summary": "This method missed its check against measured shifts twice. At first, against the stack with no layer, only three of La, Al, Y, Mg and Sc had the right sign, where four were asked. The blank was brought in after that, and Ti, Ta, Sr and three lanthanides were tried, the last with Y standing in for them in the melt. Differences between layers were then 0.32 V off (root mean square), where 0.25 was allowed and predicting no change gives 0.44. Against the blank, ten of the 11 shifts were too negative, and two of the three measured as positive weren't reproduced. The most negative shift was about twice the largest reported for it, and for the four new elements with negative measured shifts, differences were no better than predicting none. So the check supports a large change's direction, and not its size. Most measured doses are unknown, and two values are inferred from abstracts. The other elements, and the gap, thickness and energy, are unchecked.", "properties": {"threshold shift": {"bar": "missed, with differences between layers 0.32 V off, where 0.25 was allowed and predicting no change gives 0.44, and two of three measured positive shifts not reproduced", "least_change_taken_as_resolved": "0.75 V"}}}, "limits": "There is no silicon channel, gate metal or fixed charge, and the layer was put at the interface by hand. The potentials have no explicit long-range electrostatics. PET-MAD's energies favour large dipoles more than r²SCAN's do, so it probably exaggerates differences between layers. The slab's free faces can set its gap. The melt's height is fixed by an assumed volume for each oxide, which the added thickness mostly repeats.", "zero_of_the_shifts": "The blank only adds HfO₂ to HfO₂, which should shift nothing, yet its vacuum step lies 0.26 ± 0.05 V from that of the stack with no layer, for an unknown cause. So the zero of these shifts is unsure by about that much, and those from the blank were mostly more negative than the measured ones.", "cells": 125, "threshold_shift_V": {"mean": 0.224, "standard_error": 0.083}, "added_thickness_angstrom": {"mean": 2.14, "standard_error": 0.024}, "slab_gap_r2SCAN_plus_HSE06_opening_eV": {"mean": 4.925, "standard_error": 0.045}, "energy_per_cation_from_crystalline_oxide_eV": {"mean": 0.363, "standard_error": 0.027}, "single_cells_shifts_V": [-0.22, -0.04, -0.36, -1.86, 0.99, 1.79, 0.45, -0.41, -1.84, 1.69, -1.21, -1.01, 0.31, -1.1, -0.08, 0.52, 0.74, -0.02, -1.39, 1.92, -1.21, 0.05, 0.77, -1.22, 0.75, 1.23, -0.03, 0.79, -0.67, 0.13, -0.52, -0.51, 0.07, 1.21, 0.68, -0.11, 0.74, -0.31, 1.67, -1.06, 0.22, 1.9, 0.97, -0.51, 0.04, 0.26, 0.5, 0.89, 1.43, 1.12, 0.27, -1.36, -0.21, 0.73, 1.92, 0.74, -0.75, 0.28, -0.4, 0.22, -0.02, 0.14, 1.2, -0.16, -0.45, 2.07, 1.69, 0.41, 0.51, -0.85, 2.25, 1.56, -0.46, 0.23, -0.43, 0.15, -0.65, -1.8, -0.08, -0.23, -0.24, -0.41, -1.16, 0.78, -0.23, 0.65, 1.73, -1.14, 0.84, 0.43, -0.27, 1.15, 0.11, 0.34, -0.57, 0.24, 0.82, 1.17, 0.12, -1.71, 1.41, -0.67, 0.07, 0.48, 0.09, 0.47, -0.45, -0.15, 1.14, -2.14, 0.77, 0.42, 2.23, 0.8, -0.68, 0.14, 0.8, 0.83, 0.63, 0.83, 1.43, 0.17, 0.43, 1.26, 0.33], "report": "Means over 125 cells, each ± its standard error. Learned potentials melted, quenched and relaxed them, and r²SCAN relaxed their middles further.\nLeft out: 3 because the gap was under 0.2 eV.\nThreshold shift from the blank: +0.22 ± 0.08 V. Single cells scatter by 0.93 V, with quartiles of −0.40, +0.22 and +0.80 V.\nThat is a dipole of +0.08 ± 0.03 D for each added cation, counted positive where the hafnia's side is positive.\nFrom the stack with no layer, the shift would be +0.48 ± 0.08 V. The check against measurements didn't settle which zero is better.\nFormal ionic charges on the same atoms, with no electronic screening, would give −0.29 ± 0.34 V from the blank.\nIn 4 of the cells, HSE06 at fixed atoms moves the shift by −0.02 ± 0.02 V. That isn't included.\nMeasured with Al alone, in other stacks: +40 mV for each 10¹⁴/cm² (Suarez-Segovia et al., IEEE Electron Device Letters), and +0.12 V for 0.56 nm of its oxide (Zheng et al., IEEE Transactions on Electron Devices, 2022).\nNo measured shift was compared for Ge.\nAl: effective coordination number 4.1, with Al–O bonds of 1.79 Å. Of its oxygens, 34% also bind Si and 61% Hf. Its depths have a standard deviation of 1.8 Å.\nGe: effective coordination number 4.1, with Ge–O bonds of 1.77 Å. Of its oxygens, 28% also bind Si and 53% Hf. Its depths have a standard deviation of 1.6 Å.\nAgainst the stack with no layer, Si–O–Si bridges change by −1.7 ± 0.2 a cell, and oxygens on just one Si by +3.6 ± 0.4. Against the blank, whose HfO₂ itself opens about two bridges, they change by +0.3 ± 0.2 and −0.6 ± 0.4.\nCells with an O–O bond: 1.\nThickness added to the stack with no layer: +2.14 ± 0.02 Å. The melt was held 2.08 Å taller, by an assumed 28.6 Å³ for each added cation with its oxygen, so this thickness mostly repeats an input.\nGap of the whole slab: 4.92 ± 0.05 eV, against 5.09 in the blank. It is r²SCAN's mean of 3.86 eV, plus the 1.06 eV that HSE06 adds in 4 of the cells.\nIn r²SCAN the highest filled state lies 95% on O, with 27% in the two unmelted outer layers. In r²SCAN the lowest empty state lies 46% on O, 44% on Hf, 6% on Ge, with 50% in the two unmelted outer layers. A state's shares are as our DFT code divides it among the atoms, and another division would give other shares.\nEnergy to take in a cation from Al₂O₃ (space group 167, relaxed in r²SCAN in VASP) and GeO₂ (space group 136, relaxed in r²SCAN in VASP): +0.36 ± 0.03 eV. It includes what the fast quench leaves in the glass.\nr²SCAN's root mean square force on the melted atoms was 0.19 eV/Å before it relaxed them. The largest force left in a cell has a median of 0.09 eV/Å, and is at most 1.62.", "run_times": ["melt and quench of 2 cells with the learned potential PET-MAD, 64 runs (165 atoms): 2,256 to 6,742 s each on 4 vCPUs (AMD EPYC, Intel Xeon).", "r²SCAN relaxation in our DFT code, 128 runs (165 atoms): 96 to 715 s each on 16 vCPUs (AMD EPYC, Intel Xeon).", "HSE06 single point in our DFT code, 4 runs (165 atoms): 383 to 537 s each on 16 vCPUs (AMD EPYC)."]}